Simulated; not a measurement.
{"formula": "C10H14MgN4O8", "space_group": "P-1", "property": "effective masses", "method": {"name": "r²SCAN+rVV10 without spin–orbit coupling or phonons, as the bare bands' conductivity masses, averaged over each edge's carriers at 300 K", "program": "The DFT code and BoltzTraP2 26.3.1"}, "notes": ["A carrier's mass is the harmonic mean over directions.", "The distance to the next band is the least at one k-point, among the states within 0.1 eV of the edge.", "Values are capped at 50 mₑ. A heavier mass is only rough, and the interpolation's noise can make it far too light.", "Coordinates of k are in the reciprocal axes of the conventional cell.", "The remaining notes are on the crystal's structure and ground state.", "In a crystal of molecules, the gap in r²SCAN+rVV10 was typically 35 to 45% narrower than by G₀W₀ in our tests."], "structure": {"cell": {"a": 5.192, "b": 7.121, "c": 9.524, "alpha": 80.86, "beta": 90.61, "gamma": 73.73}, "sites": [["Mg", "1a", 0, 0, 0], ["C", "2i", 0.1103, 0.1699, 0.7231], ["C", "2i", 0.1605, 0.6906, 0.2543], ["C", "2i", 0.2868, 0.5185, 0.3494], ["C", "2i", 0.3601, 0.5237, 0.809], ["C", "2i", 0.4662, 0.5934, 0.6843], ["O", "2i", 0.1726, 0.1898, 0.086], ["O", "2i", 0.2091, 0.0265, 0.8216], ["O", "2i", 0.2172, 0.2102, 0.609], ["O", "2i", 0.2616, 0.0314, 0.3656], ["N", "2i", 0.2711, 0.7462, 0.135], ["N", "2i", 0.4893, 0.3576, 0.8963], ["H", "2i", 0.1668, 0.603, 0.843], ["H", "2i", 0.1929, 0.4743, 0.4451], ["H", "2i", 0.2334, 0.143, 0.1871], ["H", "2i", 0.2296, 0.0982, 0.448], ["H", "2i", 0.3114, 0.2381, 0.0348], ["H", "2i", 0.3554, 0.731, 0.6173], ["H", "2i", 0.4498, 0.9492, 0.3771]], "relaxed_in": "r²SCAN+rVV10", "starting_structure": "a measured one from the Crystallography Open Database"}, "values": {"electron_mass_mₑ": 3.9, "electron_masses_by_direction_mₑ": {"at 6° from c": 2.1, "at 6° from a": 3.9, "at 2° from the normal to the ac plane": 40}, "electron_density_of_states_mass_mₑ": 6.6, "effective_density_of_conduction_states_at_300_K_per_cm3": 4.3e+20, "conduction_bottom_at": "zone-boundary point k = (0, 0, 0.5)", "distance_to_the_next_conduction_band_eV": 0.02, "hole_mass_mₑ": 16, "hole_masses_by_direction_mₑ": {"at 7° from [11−1]": 8.7, "at 4° from [1−10]": 16, "at 14° from [111]": "over 50"}, "hole_density_of_states_mass_mₑ": 17, "effective_density_of_valence_states_at_300_K_per_cm3": 1.8e+21, "valence_top_at": "zone-boundary point k = (0, 0.5, 0)", "distance_to_the_next_valence_band_eV": 0.0}, "ground_state": {"method": "r²SCAN+rVV10", "program": "dft", "energy_above_hull_meV_per_atom": 213, "magnetic_order": "none"}, "notes_on_the_results": {"notes": ["Holes, whose edge lies at the zone-boundary point k = (0, 0.5, 0): 8.68 mₑ at 7° from [11−1], 16.0 at 4° from [1−10] and 69 at 14° from [111], with a harmonic mean of 15.6. Their density-of-states mass, with all bands and valleys, is 17.2 mₑ. At the edge's own wavevector, the next band lies 0.03 eV lower. Among the states within 0.1 eV of the edge, that vertical distance falls to zero.", "The remaining notes are on the crystal's structure and ground state.", "Its volume ends 7% smaller than in the measured structure from which it began. The calculation leaves out thermal and zero-point expansion."], "on_the_method": {"known_error": "We have no test on crystals of molecules or on bands as narrow as its electrons' and holes', whose masses depend strongly on the functional, and whose real carriers often hop as small polarons."}}, "run_times": {"this_property": ["r²SCAN+rVV10 single point with band energies, 6 runs (37 atoms, 36 k-points): from 10 s (bands at 82 k-points) to 22 s (bands at 320 k-points) on 16 vCPUs (AMD EPYC), summing to 93 s.", "BoltzTraP2, band interpolation and Boltzmann transport (37 atoms, 10 bands, 432 irreducible k-points): 10 s on 4 vCPUs (Intel Xeon).", "Together these used 25 vCPU-minutes."]}}